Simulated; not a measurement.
{"formula": "Ti3Ir2PdGaAl2", "space_group": "Amm2", "property": "relaxed structure and formation energy", "method": {"name": "r²SCAN", "program": "dft", "known_error": "On alloys and other crystals with few anions or none in our tests, it missed measured formation enthalpies by 0.05 eV per atom and volumes by 1.5% on average. Its competing phases and elements may have used any of our builds. Put on one zero, their energies agreed within 0.13 meV per atom in nine of ten, but about one magnetic run in fifty ended in another state."}, "notes": ["A learned potential took the relaxation's first steps, and DFT finished it. No distortion of lower symmetry was looked for, except any that an order of spins or orbitals brings, so the crystal may be unstable against one.", "The values with spin–orbit coupling rest on a further run, with no atom moved. All the others leave it out.", "The hull is built from a list of measured and predicted phases of these elements, in the same method. Most of those were relaxed by a learned potential and then loosely by DFT, which in a few left the potential's cell as it was.", "In our tests the cohesive energies of 22 transition metals missed by 0.4 eV per atom on average, and a compound carries its elements' errors in proportion.", "The states at the Fermi level are averaged over about 0.1 eV.", "A label such as Ti1 counts that element's sites, in the structure's order.", "Our list of phases has no other structure of this formula, so none was compared."], "values": {"formation_energy_eV_per_atom": -0.865, "energy_above_hull_meV_per_atom": 29, "cohesive_energy_eV_per_atom": 5.58, "band_gap_eV": 0.0, "states_at_fermi_level_per_eV_per_atom": 0.23, "unenhanced_sommerfeld_coefficient_mJ_per_K2_per_mol_of_atoms": 0.53, "density_g_per_cm3": 9.2, "volume_Å3_per_atom": 15.21, "magnetic_order": "none", "formation_energy_with_spin_orbit_eV_per_atom": -0.863, "band_gap_with_spin_orbit_eV": 0.0, "states_at_fermi_level_with_spin_orbit_per_eV_per_atom": 0.23, "dimensions_of_bonding": 3, "is_polar": true, "nearest_neighbours_Å": {"Pd–Al": 2.52, "Pd–Ga": 2.55, "Ir–Al": 2.61, "Ti–Ir": 2.67}, "neighbours": {"Ti1": "4 Ir at 2.70 Å, 2 Ga at 2.77 Å, 1 Pd at 2.88 Å, 4 Al at 2.95 Å and 2 Ti at 3.02 Å", "Ti2": "4 Ir (2 at 2.67 and 2 at 2.71 Å), 1 Pd at 2.82 Å, 4 Al (2 at 2.82 and 2 at 2.97 Å), 2 Ga at 2.94 Å and 2 Ti at 3.02 Å", "Ir": "2 Al at 2.61 and 2.62 Å, 1 Ga at 2.64 Å, 6 Ti (2 at 2.67, 2 at 2.70 and 2 at 2.71 Å) and 2 Ir at 3.02 Å", "Pd": "4 Al at 2.52 Å, 2 Ga at 2.55 Å, 3 Ti (2 at 2.82 and 1 at 2.88 Å) and 2 Pd at 3.02 Å", "Ga": "2 Pd at 2.55 Å, 2 Ir at 2.64 Å, 6 Ti (2 at 2.77 and 4 at 2.94 Å) and 2 Ga at 3.02 Å [anticuboctahedron]", "Al": "2 Pd at 2.52 Å, 2 Ir at 2.61 and 2.62 Å, 6 Ti (2 at 2.82, 2 at 2.95 and 2 at 2.97 Å) and 2 Al at 3.02 Å"}, "shortest_distances_of_other_pairs_Å": {"Ga–Al": 3.53}, "lowest_mixture_of_other_formulas": [{"formula": "Ti13Ir8Al9", "space_group": "R3m", "share_of_atoms": 0.476, "formation_energy_eV_per_atom": -0.921, "structure_is_by_analogy": true}, {"formula": "Ti3Ir2PdGa3", "space_group": "P-62m", "share_of_atoms": 0.333, "formation_energy_eV_per_atom": -0.826, "structure_is_from": "our own calculations"}, {"formula": "PdAl", "space_group": "P2_13", "share_of_atoms": 0.148, "formation_energy_eV_per_atom": -0.926, "structure_is_from": "the Materials Project"}, {"formula": "Ti5Ir6Al", "space_group": "Immm", "share_of_atoms": 0.032, "formation_energy_eV_per_atom": -0.998, "structure_is_from": "Alexandria"}, {"formula": "Ir2TiAl", "space_group": "I4/mmm", "share_of_atoms": 0.011, "formation_energy_eV_per_atom": -1.078, "structure_is_from": "OQMD"}], "energy_above_that_mixture_meV_per_atom": 29}, "structure": {"cell": {"a": 3.023, "b": 12.473, "c": 7.26}, "sites": [["Ti", "2a", 0, 0, 0], ["Ti", "4d", 0, 0.1953, 0.4073], ["Ir", "4e", 0.5, 0.169, 0.1013], ["Pd", "2a", 0, 0, 0.6032], ["Ga", "2b", 0.5, 0, 0.3206], ["Al", "4e", 0.5, 0.1386, 0.7451]], "relaxed_in": "r²SCAN", "before_relaxation": {"source": "a calculated one from the Open Quantum Materials Database", "space_group": "Amm2", "cell": {"a": 3.026, "b": 12.543, "c": 7.295}, "sites": [["Ti", "2a", 0, 0, 0], ["Ti", "4d", 0, 0.1955, 0.4074], ["Ir", "4e", 0.5, 0.1693, 0.101], ["Pd", "2a", 0, 0, 0.6044], ["Ga", "2b", 0.5, 0, 0.3201], ["Al", "4e", 0.5, 0.1391, 0.7454]]}}, "notes_on_the_results": {"notes": ["The formation energy is relative to ω-Ti (lower in r²SCAN than its usual form), fcc Ir, fcc Pd (ferromagnetic in r²SCAN, unlike the real metal; the moments lower that metal by about 10 meV per Pd atom), α-Ga and fcc Al.", "No lower state came from starting with parallel spins."]}, "run_times": {"relaxation_and_ground_state": ["The learned potential PET-MAD, first guess at the structure, which DFT may not use (9 atoms): 7 s on 4 vCPUs (AMD EPYC).", "r²SCAN single point, 5 runs (9 atoms): from 6 s (240 k-points, light settings) to 14 s (660 k-points) on 4 vCPUs (AMD EPYC), summing to 54 s.", "r²SCAN relaxation (9 atoms, 252 k-points, 5 steps): 13 s on 16 vCPUs (Intel Xeon).", "r²SCAN single point with band energies (9 atoms, 320 k-points, bands at 258 k-points): 12 s on 16 vCPUs (Intel Xeon).", "r²SCAN single point with density of states (9 atoms, 150 k-points, 1,200-point k-mesh for the density of states): 9 s on 16 vCPUs (Intel Xeon).", "r²SCAN+SOC single point with density of states (9 atoms, 150 k-points, 1,200-point k-mesh for the density of states): 39 s on 16 vCPUs (Intel Xeon).", "Together these used 24 vCPU-minutes."]}}